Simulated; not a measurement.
{"material": "amorphous SiO₂/largely crystalline HfO₂ with an oxide layer of 75% Pm and 25% W", "family": "dipole layers between amorphous silica and largely crystalline hafnia", "design": {"dopant": "W", "codopant": "Pm", "share": 75}, "added_cations_1e14_per_cm2": {"Pm": 5.44, "W": 1.81}, "method": "Learned potentials made this structure. NEP89 quenched the two films, and PET-MAD relaxed them, and then, with every mass set to 25 u, melted the middle of the stack at 5000 K, held it at 3200 K for 4.5 ps, cooled it to 1400 K in 9 ps and then to 100 K, and relaxed it. r²SCAN in our DFT code at 500 eV (PAW, Γ point, dipole correction) then relaxed it for up to 12 steps, towards 0.12 eV/Å. Atoms tagged 0 stayed where the potentials put them, and those tagged 2 moved as one body. The undoped stacks' and crystalline oxides' values were calculated beforehand in our DFT code, with the same PAW files. A threshold shift is the vacuum step of a blank, which is the same stack with a layer of HfO₂, less this stack's. The learned potential is poor for open 4f shells, so it melted La in place of Pm, and only the DFT relaxation tells the two apart. There Pm is trivalent, with its 4f electrons held in the core, so their levels are left out of the gap.", "check_against_measurements": "This method missed its check: for six elements, differences between mean shifts were 0.32 V off, where 0.25 was allowed and predicting no change gives 0.44. That supports a large change's direction, and not its size. The other quantities are unchecked. No measured shift was compared for Pm. No measured shift was compared for W.", "limits": "There is no silicon channel, gate metal or fixed charge, and the layer was put at the interface by hand. The potentials have no explicit long-range electrostatics. PET-MAD's energies favour large dipoles more than r²SCAN's do, so it probably exaggerates differences between layers. The slab's free faces can set its gap. The melt's height is fixed by an assumed volume for each oxide, which the added thickness mostly repeats.", "note": "This is one small glass. Its step scatters from glass to glass by 0.6 to 1.2 V, depending on the layer, so only the mean of many is a prediction. A state's shares are as our DFT code divides it among the atoms, and another division would give other shares.", "caution": "Some of these results are doubtful; see the notes after them.", "zero_of_the_shifts": "The blank only adds HfO₂ to HfO₂, which should shift nothing, yet its vacuum step lies 0.26 ± 0.05 V from that of the stack with no layer, for an unknown cause. So the zero of these shifts is unsure by about that much, and those from the blank were mostly more negative than the measured ones.", "threshold_shift_of_all_cells_V": {"mean": -0.418, "standard_error": 0.075, "cells": 128, "mean_from_the_stack_with_no_layer": -0.153}, "r2SCAN": {"vacuum_step_hafnia_less_silica_eV": -0.522, "slab_gap_eV": 3.566, "highest_filled_state_shares": {"Si": 0.0, "O": 0.95, "Hf": 0.04, "Pm": 0.01, "W": 0.0}, "lowest_empty_state_shares": {"Si": 0.0, "O": 0.39, "Hf": 0.05, "Pm": 0.04, "W": 0.52}, "threshold_shift_V": -0.87, "largest_force_left_eV_per_angstrom": 0.097, "dopants": {"Pm": {"effective_coordination_number": 5.84, "oxygen_bond_angstrom": 2.393, "share_of_its_oxygens_on_Si": 0.22, "share_of_its_oxygens_on_Hf": 0.72}, "W": {"effective_coordination_number": 4.6, "oxygen_bond_angstrom": 1.842, "share_of_its_oxygens_on_Si": 0.0, "share_of_its_oxygens_on_Hf": 0.6}}, "Si_O_Si_bridges": 44, "oxygens_on_one_Si": 8, "O_O_bonds": 0}, "structure_from_the_learned_potentials": {"cell_angstrom": [10.5, 10.5, 30.0], "elements": "Si O O O O O O O O O Si Si O Si O O O O O Si O O Si Si Si O O Si O O O O O Si Si Si Si O O O Si O Si O O Si O Si O O O O O O O Si Si O O Si O Si Si O O Si O O O O O Si Hf Hf O Hf Hf O O O Hf O Hf O O O O O O O O O O O Hf Hf O O O O O O O O O O O Hf O O O Hf O Hf Hf O Hf O O Hf O Hf Hf O O Hf O O Hf O O Hf Hf O Hf O O O Hf O Hf O O Hf O O Pm Pm O O O O W Pm O O O O Pm O O Pm O W O Pm O", "tags": "01001000000011111010000110011010001111010101011010101011001001100001111011121212221222222221112211222112122112121211121212221112211121211112122111111111111111111111111", "positions_angstrom": [[1.001, 0.464, 6.446], [4.913, 4.913, 11.226], [0.733, 9.462, 5.82], [10.414, 1.648, 6.105], [0.321, 9.357, 10.427], [9.079, 9.995, 8.784], [3.467, 5.588, 7.659], [7.79, 6.24, 5.458], [2.524, 7.428, 5.833], [0.857, 7.606, 7.771], [3.625, 1.691, 6.91], [9.263, 5.832, 6.041], [9.207, 2.943, 12.162], [5.141, 3.313, 11.606], [6.927, 8.394, 16.555], [9.078, 0.246, 11.97], [7.173, 9.061, 10.645], [1.061, 4.887, 8.008], [9.33, 8.008, 12.269], [0.24, 6.236, 8.401], [2.949, 3.075, 7.397], [9.174, 3.035, 8.138], [0.988, 7.881, 6.169], [8.125, 4.185, 11.836], [1.776, 5.385, 10.85], [4.939, 6.402, 5.51], [7.831, 2.153, 6.08], [10.076, 9.382, 11.883], [0.514, 6.126, 10.049], [4.55, 7.909, 7.591], [4.695, 9.888, 10.464], [6.599, 3.22, 8.138], [0.977, 0.293, 8.052], [2.572, 4.368, 8.271], [9.189, 1.658, 11.127], [0.031, 0.011, 9.316], [9.33, 6.825, 13.439], [0.76, 9.64, 12.927], [10.41, 6.859, 5.449], [2.846, 6.561, 11.254], [3.802, 6.824, 6.625], [7.961, 2.066, 10.147], [9.294, 2.764, 6.514], [8.056, 4.575, 10.219], [5.089, 1.95, 6.242], [4.271, 6.23, 12.002], [2.581, 4.297, 9.882], [7.906, 3.385, 9.115], [10.137, 3.323, 16.034], [3.947, 0.714, 8.144], [7.053, 3.768, 15.522], [9.305, 6.053, 7.665], [10.474, 1.414, 10.164], [6.349, 5.993, 7.62], [1.46, 4.535, 12.197], [5.609, 8.565, 10.853], [7.565, 9.588, 9.114], [6.233, 4.165, 5.684], [0.28, 6.768, 14.144], [6.339, 5.727, 6.014], [6.504, 0.295, 8.888], [5.017, 0.7, 9.47], [1.094, 0.211, 14.096], [2.498, 0.951, 5.999], [7.126, 8.416, 8.095], [6.422, 2.822, 6.551], [9.533, 4.225, 5.789], [8.617, 5.459, 12.703], [5.496, 7.283, 9.853], [5.039, 2.121, 10.401], [8.274, 7.181, 14.618], [5.906, 7.376, 8.326], [1.697, 5.396, 20.207], [7.935, 0.578, 19.017], [4.828, 8.62, 15.007], [8.82, 7.078, 24.123], [7.364, 5.914, 19.241], [1.816, 8.332, 22.538], [6.913, 2.302, 19.66], [1.82, 0.358, 22.733], [3.569, 9.744, 23.022], [5.319, 8.332, 22.54], [4.969, 7.468, 20.71], [0.072, 5.928, 24.546], [3.569, 3.122, 24.493], [8.819, 5.606, 22.737], [0.069, 8.368, 24.495], [5.318, 3.082, 22.537], [7.065, 3.12, 24.492], [7.068, 8.371, 24.498], [3.57, 0.681, 24.547], [2.339, 9.968, 14.826], [3.158, 6.725, 20.9], [1.224, 8.606, 16.946], [3.569, 4.493, 23.022], [0.069, 9.743, 23.025], [2.009, 4.27, 15.404], [3.912, 9.404, 20.829], [0.07, 3.12, 24.491], [7.068, 0.681, 24.551], [1.82, 3.083, 22.537], [0.281, 6.807, 20.41], [9.563, 1.604, 19.893], [3.57, 5.931, 24.549], [8.814, 7.119, 18.658], [8.818, 8.333, 22.54], [5.321, 0.357, 22.733], [1.902, 0.004, 16.819], [6.5, 5.704, 17.426], [5.318, 5.607, 22.733], [6.49, 0.374, 15.219], [7.069, 9.743, 23.027], [6.176, 10.392, 18.106], [1.821, 7.078, 24.12], [4.408, 10.396, 19.123], [0.138, 4.077, 20.834], [8.921, 8.421, 20.341], [8.818, 0.356, 22.737], [4.074, 2.947, 12.765], [5.32, 1.828, 24.12], [8.428, 4.264, 18.635], [8.819, 1.829, 24.122], [5.319, 7.078, 24.123], [7.068, 5.932, 24.547], [7.098, 7.328, 20.643], [2.329, 3.416, 13.59], [7.12, 4.451, 20.927], [0.07, 0.681, 24.547], [1.82, 1.83, 24.12], [3.305, 4.095, 20.816], [2.348, 6.176, 18.481], [4.26, 5.982, 18.044], [7.068, 4.494, 23.022], [7.485, 9.919, 20.673], [0.07, 4.494, 23.021], [3.999, 10.188, 17.012], [7.955, 1.747, 17.21], [4.163, 1.658, 19.97], [8.78, 3.292, 20.414], [1.822, 5.608, 22.73], [6.901, 3.478, 17.452], [3.565, 8.372, 24.492], [8.818, 3.082, 22.538], [5.169, 3.41, 20.246], [1.314, 1.715, 13.487], [5.138, 7.687, 12.155], [6.162, 6.191, 15.069], [2.454, 7.418, 14.905], [5.005, 3.723, 18.192], [0.708, 1.492, 17.646], [2.462, 1.921, 15.995], [9.168, 9.587, 18.553], [5.686, 9.642, 16.191], [8.506, 1.896, 15.021], [4.612, 7.945, 18.756], [6.688, 3.477, 12.236], [2.375, 0.027, 18.87], [5.308, 5.62, 19.811], [1.77, 8.456, 19.883], [1.562, 3.775, 18.45], [4.117, 6.349, 16.154], [1.527, 1.913, 20.16], [10.412, 0.245, 15.24], [1.242, 3.09, 16.774], [4.009, 5.872, 13.553], [9.383, 8.21, 16.677], [0.02, 9.59, 20.932]]}, "structure_after_r2SCAN": {"cell_angstrom": [10.5, 10.5, 30.0], "elements": "Si O O O O O O O O O Si Si O Si O O O O O Si O O Si Si Si O O Si O O O O O Si Si Si Si O O O Si O Si O O Si O Si O O O O O O O Si Si O O Si O Si Si O O Si O O O O O Si Hf Hf O Hf Hf O O O Hf O Hf O O O O O O O O O O O Hf Hf O O O O O O O O O O O Hf O O O Hf O Hf Hf O Hf O O Hf O Hf Hf O O Hf O O Hf O O Hf Hf O Hf O O O Hf O Hf O O Hf O O Pm Pm O O O O W Pm O O O O Pm O O Pm O W O Pm O", "tags": "01001000000011111010000110011010001111010101011010101011001001100001111011121212221222222221112211222112122112121211121212221112211121211112122111111111111111111111111", "positions_angstrom": [[1.001, 0.464, 6.446], [4.945, 4.875, 11.064], [0.733, 9.462, 5.82], [10.414, 1.648, 6.105], [0.354, 9.396, 10.407], [9.079, 9.995, 8.784], [3.467, 5.588, 7.659], [7.79, 6.24, 5.458], [2.524, 7.428, 5.833], [0.857, 7.606, 7.771], [3.625, 1.691, 6.91], [9.263, 5.832, 6.041], [9.173, 2.965, 12.149], [5.146, 3.3, 11.54], [6.742, 8.856, 16.18], [9.034, 0.251, 11.885], [7.175, 9.057, 10.636], [1.061, 4.887, 8.008], [9.28, 7.982, 12.086], [0.24, 6.236, 8.401], [2.949, 3.075, 7.397], [9.174, 3.035, 8.138], [0.988, 7.881, 6.169], [8.097, 4.216, 11.805], [1.78, 5.416, 10.833], [4.939, 6.402, 5.51], [7.831, 2.153, 6.08], [10.008, 9.378, 11.805], [0.522, 6.164, 10.034], [4.55, 7.909, 7.591], [4.698, 9.863, 10.457], [6.599, 3.22, 8.138], [0.977, 0.293, 8.052], [2.572, 4.368, 8.271], [9.188, 1.687, 11.103], [0.025, 0.042, 9.309], [9.135, 6.916, 13.353], [0.617, 9.627, 12.939], [10.41, 6.859, 5.449], [2.905, 6.568, 11.183], [3.802, 6.824, 6.625], [7.951, 2.073, 10.13], [9.294, 2.764, 6.514], [8.066, 4.594, 10.186], [5.089, 1.95, 6.242], [4.322, 6.159, 11.906], [2.562, 4.298, 9.878], [7.906, 3.385, 9.115], [9.878, 3.766, 15.71], [3.947, 0.714, 8.144], [6.914, 3.981, 15.119], [9.305, 6.053, 7.665], [10.461, 1.455, 10.126], [6.349, 5.993, 7.62], [1.431, 4.641, 12.195], [5.622, 8.556, 10.856], [7.565, 9.588, 9.114], [6.233, 4.165, 5.684], [-0.008, 6.989, 14.226], [6.339, 5.727, 6.014], [6.504, 0.295, 8.888], [5.012, 0.68, 9.466], [0.98, 0.515, 13.758], [2.498, 0.951, 5.999], [7.126, 8.416, 8.095], [6.422, 2.822, 6.551], [9.533, 4.225, 5.789], [8.582, 5.492, 12.652], [5.5, 7.278, 9.849], [5.037, 2.096, 10.357], [7.974, 7.402, 14.36], [5.906, 7.376, 8.326], [1.375, 5.812, 19.808], [7.71, 0.868, 18.687], [4.644, 9.035, 14.66], [8.525, 7.435, 23.671], [7.016, 6.217, 18.755], [1.522, 8.69, 22.086], [6.632, 2.576, 19.344], [1.525, 0.715, 22.281], [3.274, 10.102, 22.57], [5.024, 8.69, 22.088], [4.708, 7.813, 20.284], [-0.223, 6.286, 24.094], [3.274, 3.479, 24.041], [8.524, 5.963, 22.284], [-0.226, 8.725, 24.043], [5.023, 3.439, 22.085], [6.77, 3.478, 24.04], [6.774, 8.728, 24.046], [3.276, 1.039, 24.095], [2.254, 10.364, 14.528], [2.884, 7.106, 20.501], [0.899, 9.021, 16.428], [3.275, 4.85, 22.57], [-0.226, 10.1, 22.572], [1.877, 4.718, 15.188], [3.628, 9.759, 20.414], [-0.225, 3.477, 24.039], [6.773, 1.038, 24.099], [1.525, 3.44, 22.085], [-0.06, 7.232, 20.036], [9.334, 1.952, 19.458], [3.275, 6.288, 24.097], [8.561, 7.321, 18.204], [8.524, 8.69, 22.088], [5.026, 0.714, 22.28], [1.652, 0.418, 16.452], [6.093, 6.058, 16.957], [5.023, 5.964, 22.281], [6.302, 0.802, 14.834], [6.774, 10.101, 22.574], [5.899, 10.777, 17.729], [1.526, 7.435, 23.668], [4.105, 10.77, 18.727], [-0.166, 4.453, 20.382], [8.704, 8.656, 19.903], [8.523, 0.714, 22.285], [4.073, 2.945, 12.683], [5.025, 2.186, 23.668], [8.092, 4.57, 18.182], [8.524, 2.186, 23.67], [5.024, 7.436, 23.67], [6.773, 6.289, 24.094], [6.822, 7.644, 20.151], [2.363, 3.453, 13.53], [6.823, 4.816, 20.466], [-0.225, 1.038, 24.095], [1.526, 2.187, 23.668], [2.983, 4.464, 20.347], [1.981, 6.75, 18.139], [3.87, 6.44, 17.642], [6.773, 4.851, 22.57], [7.193, 10.223, 20.282], [-0.225, 4.851, 22.569], [3.758, 10.672, 16.621], [7.738, 2.045, 16.88], [3.766, 2.034, 19.543], [8.482, 3.616, 19.974], [1.527, 5.965, 22.278], [6.623, 3.742, 16.996], [3.27, 8.729, 24.04], [8.524, 3.44, 22.086], [4.867, 3.752, 19.792], [1.297, 1.846, 12.912], [5.2, 7.631, 12.149], [5.753, 6.828, 14.783], [2.032, 7.983, 14.688], [4.744, 3.972, 17.764], [0.678, 1.998, 17.335], [2.108, 2.366, 15.416], [8.866, 9.833, 18.122], [5.486, 10.101, 15.836], [8.297, 2.204, 14.754], [4.327, 8.338, 18.339], [6.685, 3.455, 12.167], [2.063, 0.285, 18.494], [4.971, 5.964, 19.358], [1.528, 8.851, 19.638], [1.297, 4.311, 18.089], [3.672, 6.925, 15.804], [1.305, 2.387, 19.673], [10.32, 0.756, 14.886], [0.991, 3.628, 16.397], [4.126, 5.731, 13.429], [9.111, 8.373, 16.342], [-0.275, 9.927, 20.492]]}, "notes_on_the_results": {"known_limit": "Where our DFT code holds a lanthanide's 4f shell in the core, it uses pslibrary's PAW files with an added f projector. That projector was set by agreement with VASP, so a repeat in VASP isn't wholly independent. "}, "run_times": ["melt and quench of 2 cells with the learned potential PET-MAD, 64 runs (167 atoms): 3,200 to 5,192 s each on 4 vCPUs (AMD EPYC, Intel Xeon).", "r²SCAN relaxation in our DFT code, 128 runs (167 atoms): 168 to 844 s each on 16 vCPUs (AMD EPYC, Intel Xeon).", "HSE06 single point in our DFT code, 4 runs (167 atoms): 476 to 1,114 s each on 16 vCPUs (AMD EPYC, Intel Xeon)."]}